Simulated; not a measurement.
{"step": "CCHCHCHCCHCH2CO* + O* → CCHCHCHCCCH2CO* + OH*", "face": "Rh(211)", "about": "Part of a network of reactions for the thermal atomic layer deposition of Rh on itself. The slab was cut from the crystal at rev-vdW-DF2's lattice (a = 3.811 Å), and is 8.4 Å thick, with its lowest 50% of atoms held. It has (111) terraces three atoms wide, between (100) steps. In rev-vdW-DF2's tests of this slab with Cl, CO and an adatom, a finer k-mesh than the energies' moved an energy of adsorption by up to 0.02 eV (1.3%), a wider cell (where the site was the same) by 0.006 eV (0.4%), and more held layers by 0.03 eV (1.7%), where the percentages are of those energies' mean size. The clean slab has no moment in rev-vdW-DF2, but r²SCAN+rVV10 has a magnetic state that is 2 meV an atom lower, which isn't used.", "method": "Plane-wave PAW DFT in our DFT code. rev-vdW-DF2 made the structures and vibrations, from starts that learned potentials proposed, and r²SCAN+rVV10, optB88-vdW and RPBE are single points on those structures. optB88-vdW is close kin to rev-vdW-DF2, so their agreement shows little, and RPBE has no dispersion, so it binds large fragments too weakly. A star marks what is adsorbed. Each fragment is alone in its cell on a clean face, where a film that grows is crowded and rough. Energies are electronic, with no zero-point energy unless they say so. The slab is Rh120, with its lowest 60 atoms held, in a cell of 1.78 nm² by 25 Å, with a dipole correction. Its k-mesh is 2×2 shifted for structures and 2×2 shifted for energies, which are extrapolated from a Gaussian smearing of 0.2 eV. Each energy had a search for lower electronic states. rev-vdW-DF2's also tested for a magnet, and the other methods have spin only where it found one. Wavenumbers are with the slab held still, so by the reduced mass the stretch of a bond to one of its atoms is too low, by up to about half where that atom is much the lighter. Reactants and products are each at their lowest found, and apart, from runs that aren't among those timed here. Atoms count as bonded within 1.22 times the sum of their covalent radii plus 0.1 Å, and hollows of different stacking aren't told apart.", "search": "The learned potential PET-MAD began 18 scans and 40 guesses with the bonds half made, and refined the lowest, which it also tried at 24 other places. Another learned potential climbed from 32 copies of the lowest tops. DFT tried 4 of the lowest paths, and a lower one may exist. Moves between sites and conformers are taken to be faster than the step. One calculator jumped between all these structures, which is the likely cause of any warning on its trajectory's energy.", "known_errors": ["Against 15 barriers of small molecules on Ru, Rh, Ir and NiAl, derived from measurements (three are those of functionals that match molecular beams, one of them RPBE), the mean absolute error was 0.41 eV (46% of the mean size) in rev-vdW-DF2, 0.50 (55%) in r²SCAN+rVV10, 0.35 (39%) in optB88-vdW and 0.16 (18%) in RPBE. On average rev-vdW-DF2 put the 7 from the gas 0.56 eV (77%) too low, the 5 splittings on the surface 0.29 eV (31%) too low and the 3 recombinations 0.28 eV (22%) too high. In rev-vdW-DF2, 29 differences between them of over 0.2 eV (0.87 on average) were 58% off, and 86% had the right sign. So rev-vdW-DF2 missed our pass mark (0.2 eV and 25%, with differences under 50% off and 85% right in sign). RPBE met it. Trends between faces are barely tested. No measured case had a halogen, a precursor or a large ligand, or was on Mo or a silicide.", "A random 162 steps were searched again on PET-MAD alone, about three times as hard and from another seed. In rev-vdW-DF2 its top was over 0.1 eV lower (about 14% of a typical barrier) in 24, and that much higher in 11. Only 10 of the lower ones were converged saddles that lead to the products, and those were at most 0.5 eV lower.", "As a test of the program alone, VASP made r²SCAN+rVV10 single points on the same structures for 1099 steps of smaller fragments without spin. Its barriers differed from our DFT code's by a mean 0.004 eV (0.6% of their mean size), and by at most 0.03."], "outcome": "The top is a saddle that was converged on DFT's forces, with a negative curvature along its mode. DFT relaxations from its two sides gave the structures before and after it. Those could stop at 0.05 eV/Å, so either may be a shelf and no true minimum.", "top_above_the_reactants_eV": {"rev-vdW-DF2": 1.53, "r²SCAN+rVV10": 1.63, "optB88-vdW": 1.52, "RPBE": 1.49, "range": "0.14 eV, 9% of their mean size (0.11 eV without RPBE)"}, "reaction_energy_eV": {"rev-vdW-DF2": -0.22, "r²SCAN+rVV10": -0.36, "optB88-vdW": -0.16, "RPBE": -0.15, "range": "0.21 eV, 94% of their mean size (0.20 eV without RPBE)", "signs": "agree"}, "rates": {"about": "By transition-state theory, at kT/h over the highest in free energy of the top and the two sides, with no tunnelling, diffusion or count of equivalent paths. Where two fragments meet, a constant is per site, and is to be multiplied by both coverages. The adsorbate's atoms vibrate harmonically on a rigid slab, with imaginary modes and those under 50 cm⁻¹ raised to that, which understates the entropy of what is loosely bound.", "°C": [200, 300, 400], "forward": {"rev-vdW-DF2_zero_point_change_to_the_top_eV": -0.15, "rev-vdW-DF2_prefactor_over_the_top_at_300_°C_per_s": "3.4e+13", "log10_rate_constant_per_s": {"rev-vdW-DF2": [-1.3, 1.4, 3.3], "r²SCAN+rVV10": [-2.3, 0.5, 2.5], "optB88-vdW": [-1.1, 1.5, 3.4], "RPBE": [-0.8, 1.8, 3.6], "range": [1.5, 1.3, 1.1], "range_without_RPBE": [1.2, 1.0, 0.9]}}, "backward": {"rev-vdW-DF2_zero_point_change_to_the_top_eV": -0.14, "rev-vdW-DF2_prefactor_over_the_top_at_300_°C_per_s": "9.3e+12", "log10_rate_constant_per_s": {"rev-vdW-DF2": [-4.1, -1.1, 1.0], "r²SCAN+rVV10": [-6.7, -3.3, -0.8], "optB88-vdW": [-3.3, -0.5, 1.5], "RPBE": [-3.0, -0.2, 1.8], "range": [3.7, 3.1, 2.6], "range_without_RPBE": [3.4, 2.8, 2.3]}}}, "in_rev-vdW-DF2": {"apart": {"CCHCHCHCCHCH2CO*": "C to 3 Rh; C to 1 Rh (×4); C to 2 Rh (×2); O to 1 Rh", "O*": "O to 2 Rh", "CCHCHCHCCCH2CO*": "C to 3 Rh; C to 1 Rh (×3); C to 2 Rh (×3); O to 1 Rh", "OH*": "O to 2 Rh"}, "along_the_path": {"before": {"eV_against_the_top_on_the_structures_mesh": -1.22, "parting_C9–H10_Å": 1.11, "forming_H10–O16_Å": 3.42, "bonded": "C to 3 Rh; C to 1 Rh (×5); C to 2 Rh; O to 2 Rh"}, "top": {"eV_against_the_top_on_the_structures_mesh": 0.0, "parting_C9–H10_Å": 1.37, "forming_H10–O16_Å": 1.24, "bonded": "C to 3 Rh; C to 1 Rh (×5); C to 2 Rh; O to 2 Rh"}, "after": {"eV_against_the_top_on_the_structures_mesh": -0.93, "parting_C9–H10_Å": 2.55, "forming_H10–O16_Å": 0.98, "bonded": "C to 3 Rh; C to 1 Rh (×4); C to 2 Rh (×2); O to 2 Rh"}}, "at_the_top": {"bonds_to_the_slab_Å": {"C1–Rh(s)": [1.96, 2.0, 2.02], "C2–Rh(s)": [2.31], "C4–Rh(s)": [2.2], "C6–Rh(s)": [2.17], "C8–Rh(s)": [2.09, 2.16], "C9–Rh(s)": [2.01], "C14–Rh(s)": [1.99], "O16–Rh(s)": [1.98, 2.04]}, "own_bonds_Å": {"C1–C2": 1.44, "C2–C4": 1.43, "C4–C6": 1.45, "C6–C8": 1.47, "C8–C9": 1.43, "C9–H10": 1.37, "C9–C11": 1.51, "C11–C14": 1.55, "C14–O15": 1.21, "H10–O16": 1.24}, "bader_charge_e": -1.31, "bader_charges_e": {"C1": -0.32, "C2": -0.06, "C4": -0.07, "C6": -0.08, "C8": -0.18, "C9": -0.22, "C11": 0.04, "C14": 0.84, "O15": -1.06, "O16": -0.84}, "work_function_eV": {"clean": 5.14, "with_it": 4.95}, "d_band_centre_of_the_bonded_atoms_when_clean_eV": -1.76, "largest_move_of_a_slab_atom_Å": 0.37, "wavenumbers_cm-1": "1422i 40 131 160 191 205 257 288 309 332 338 355 370 405 421 453 500 517 527 561 622 648 746 757 798 834 870 901 912 971 1022 1083 1110 1129 1156 1189 1212 1255 1311 1346 1372 1375 1660 2892 2952 2956 3025 3053", "structure_Å": "C1 0.00 0.00 0.28; C2 -1.09 -0.06 1.22; H3 -1.36 0.87 1.72; C4 -1.61 -1.29 1.74; H5 -2.24 -1.24 2.63; C6 -1.03 -2.58 1.43; H7 -1.13 -3.33 2.24; C8 0.20 -2.73 0.64; C9 1.21 -3.66 1.04; H10 0.51 -4.84 1.02; C11 2.07 -3.44 2.26; H12 2.51 -4.38 2.61; H13 1.50 -2.99 3.10; C14 3.28 -2.52 1.97; O15 3.92 -1.98 2.84; O16 -0.10 -5.85 0.64; Rh(s) -0.90 -0.35 -1.48; Rh(s) 1.01 1.43 -0.61; Rh(s) 1.42 -1.27 -0.38; Rh(s) -2.99 -0.76 0.10; Rh(s) -2.49 -3.41 0.06; Rh(s) -0.31 -3.06 -1.36; Rh(s) 2.18 -3.94 -0.70; Rh(s) 3.94 -2.17 0.12; Rh(s) 0.29 -5.69 -1.35; Rh(s) -1.98 -6.11 0.04"}}, "notes": ["Whatever has over nine atoms other than H is in a wider cell than the rest. Each energy is taken against its own cell's clean slab."], "run_times": ["a search for a fragment's poses with the learned potential PET-MAD (135 atoms): 1,395 s on 16 vCPUs (AMD EPYC).", "a search for a step's saddles with the learned potential PET-MAD (136 atoms): 4,126 s on 16 vCPUs (Intel Xeon).", "rev-vdW-DF2 search for a saddle and its ends in our DFT code, with the learned potential PET-MAD choosing the steps, 2 runs (136 atoms): 3,998 to 4,910 s each on 16 vCPUs (Intel Xeon).", "rev-vdW-DF2 relaxation of a slab in our DFT code (120 atoms): 124 s on 16 vCPUs (AMD EPYC).", "rev-vdW-DF2 single point on a slab in our DFT code, with a search for lower electronic states, 3 runs (120 to 136 atoms): 351 to 789 s each on 16 vCPUs (Intel Xeon).", "r²SCAN+rVV10 single point on a slab in our DFT code, with a search for lower electronic states, 2 runs (120 to 136 atoms): 295 to 322 s each on 16 vCPUs (AMD EPYC).", "optB88-vdW single point on a slab in our DFT code, with a search for lower electronic states, 2 runs (120 to 136 atoms): 85 to 130 s each on 16 vCPUs (AMD EPYC).", "RPBE single point on a slab in our DFT code, with a search for lower electronic states, 2 runs (120 to 136 atoms): 174 to 302 s each on 16 vCPUs (Intel Xeon).", "searches for saddles and their ends with a learned potential, and not DFT (136 atoms): 28 s on one shared H100.", "rev-vdW-DF2 force constants of an adsorbate by finite differences in our DFT code, 3 runs (136 atoms): 1,519 to 2,026 s each on 16 vCPUs (AMD EPYC)."]}